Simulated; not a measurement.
{"formula": "Pb4O(BO3)(PO4)", "space_group": "P2_1/c", "property": "point defect", "of": {"defect": "F on O's site", "site": ["O", "4e", 0.2098, 0.7202, 0.1639]}, "method": {"name": "HSE06 supercell at one k-point, with the atoms held where r²SCAN left them after a search in PBEsol, and corrected for its size", "program": "VASP 6.6.1, with our DFT code for the band gap and the permittivities, and pydefect 0.10.1 for the correction"}, "notes": ["A charge more negative than −1 would be unusual for this defect, and isn't counted. Its last electrons may be trapped on the host's atoms beside it.", "In such a compound of Pb, HSE06's gap may be too wide as well as too narrow, and the levels' depths err with it.", "The remaining notes are on the crystal's structure and ground state.", "The gap in r²SCAN is typically 20 to 30% too narrow, by our tests.", "With spin–orbit coupling a gap in r²SCAN is usually too narrow, so it needn't be nearer the real one than the gap without."], "caution": "Some of these results are doubtful; see the notes after them.", "values": {"host_band_gap_eV": 3.91, "stable_charges": null, "transition_levels": [{"charges": "+3/+1", "above_valence_band_eV": null, "below_conduction_band_eV": null}, {"charges": "+1/-1", "above_valence_band_eV": null, "below_conduction_band_eV": null}]}, "structure": {"cell": {"a": 10.202, "b": 7.029, "c": 13.004, "beta": 112.93}, "sites": [["Pb", "4e", 0.0465, 0.1966, 0.4247], ["Pb", "4e", 0.2594, 0.0086, 0.7938], ["Pb", "4e", 0.2724, 0.5085, 0.7688], ["Pb", "4e", 0.3662, 0.7278, 0.0674], ["B", "4e", 0.0398, 0.7396, 0.3585], ["P", "4e", 0.3974, 0.2503, 0.1031], ["O", "4e", 0.0251, 0.126, 0.5983], ["O", "4e", 0.0347, 0.0973, 0.2123], ["O", "4e", 0.1851, 0.7484, 0.8859], ["O", "4e", 0.2098, 0.7202, 0.1639], ["O", "4e", 0.2941, 0.0821, 0.0917], ["O", "4e", 0.3242, 0.1093, 0.5055], ["O", "4e", 0.4323, 0.1417, 0.7141], ["O", "4e", 0.4627, 0.6767, 0.4022]], "relaxed_in": "r²SCAN", "starting_structure": "a measured one from the Crystallography Open Database"}, "ground_state": {"method": "r²SCAN", "program": "our DFT code", "energy_above_hull_meV_per_atom": 0, "magnetic_order": "none"}, "notes_on_the_results": {"notes": ["Charges from +3 to −3 were calculated, in a supercell of 112 atoms whose images lie 12.4 Å apart. There, at one mean-value k-point, away from Γ, VASP relaxed 29 defect structures with PBEsol, and then, with r²SCAN, the best at each charge that the defect held. A relaxation stops, often at its first step in the second functional, once it is predicted to gain under 4 meV more in the first or 8 meV in the second, and that gain is counted. One that runs out of steps may have up to 50 meV left. The size correction (after Kumagai and Oba) uses a static permittivity of 20 to 33 by axis. Of three sites it is on the one that is lowest at a charge of +1, by 0.58 and 0.74 eV in PBEsol. Its other charges were started only there, and on another site its levels may differ. Of the eight sites that O has, only three were calculated.", "VASP then ran HSE06 on five of the defect's structures and on the perfect cell, with the atoms held. Those are the states that were stable in r²SCAN or might become so, and the hybrid hasn't tested any other charge. The valence-band top is the perfect cell's highest level, moved by r²SCAN's step from its k-point to the true top, and the gap of 3.9 eV is HSE06's by our DFT code. These values leave out spin–orbit coupling, which narrows the ground state's gap by 0.23 eV.", "The study in r²SCAN has these doubts. At a charge of +3, but for the move of the valence-band top to HSE06's, holes are bound hardly more deeply than in the perfect crystal, if at all, and may lie on the host. So that charge isn't counted. At a charge of −3, but for the move of the conduction-band bottom to HSE06's, electrons are bound hardly more deeply than in the perfect crystal, if at all, and may lie on the host. So that charge isn't counted. Whether a charge more positive than +1 is stable isn't known, since that turns on an energy that this method can't give. Whether a charge more negative than −1 is stable isn't known, since that turns on an energy that this method can't give. The hybrid ran only on its structures, so a level beside a charge of +3 and −3 isn't settled here either.", "As the Fermi level rises through the gap, the defect's charge seems to go from +3 to +1, then −1, then −3. (+3/+1) isn't settled: at a charge of +2, not every starting structure settled in the search for a distortion that traps its electron. Whatever that state's energy, the charges +3 and +1 cross 0.47 eV above the valence-band top and 3.44 eV below the conduction-band bottom. The charge of +1 may not be stable at all, since the state at a charge of +2 may lie lower. (+1/−1) isn't settled: at a charge of 0, its electron might trap itself in so polar a crystal, and no distortion that would trap it was calculated. Whatever that state's energy, the charges +1 and −1 cross 2.93 eV above the valence-band top and 0.98 eV below the conduction-band bottom, so the donor level is at least that deep. The charge of −1 may not be stable at all, since the state at a charge of 0 may lie lower. (−1/−3) isn't settled, and came out 3.46 eV above the valence-band top and 0.45 eV below the conduction-band bottom. It takes more than one electron at once (negative U), and there the charge −2 lies 0.34 eV higher.", "Counting from the valence-band top, the study from r²SCAN's energies, in the same gap, has (+3/+1) unsettled at 0.45 eV; (+1/−1) unsettled at 2.89 eV; (−1/−3) at 3.43 eV. Not all of that study's levels are settled.", "At a charge of +1, it has 4 Pb at 2.34 to 2.62 Å, where O had 4 Pb at 2.24 to 2.42 Å. At a charge of −1, it has 2 Pb at 2.32 Å and 2 B at 2.60 to 2.72 Å, where O had 4 Pb at 2.24 to 2.42 Å (of which 3 Pb are now 3.34 to 4.80 Å away), and lies 3.0 Å off the site. At a charge of +3, it has 4 Pb at 2.31 to 2.60 Å, where O had 4 Pb at 2.24 to 2.42 Å, and 2 O atoms have moved 0.8 to 0.9 Å off their sites. At a charge of −3, it has 2 Pb at 2.32 to 2.37 Å, 2 B at 2.62 to 2.68 Å and 4 O at 2.71 to 2.79 Å, where O had 4 Pb at 2.24 to 2.42 Å (of which 3 Pb are now 2.87 to 4.52 Å away), and lies 2.7 Å off the site, and 2 Pb atoms have moved 0.9 Å off their sites.", "Not every starting structure settled in the search for a distortion that traps an electron at a charge of +3, so a lower state at a charge of +2 may have been missed.", "At a charge of −1 and −3 it has moved so far that it is really an interstitial beside a vacancy. Only the nearest neighbours are listed, so longer bonds may be left out.", "The remaining notes are on the crystal's structure and ground state.", "The ground state's band edges weren't searched for again with spin–orbit coupling, so its gap with that may be too wide."], "on_the_method": {"known_error": "Twenty donors' levels were 0.13 eV from measured ones on average, but the eight deeper than 0.1 eV were 0.3 off and the worst 1.2."}}, "run_times": {"this_property": ["Our DFT code, r²SCAN single point (56 atoms, 12 k-points): 13 s on 16 vCPUs (Intel Xeon).", "Our DFT code, HSE06 single point with band energies (56 atoms, 9 k-points, bands at 1 k-point): 5.0 min on 32 vCPUs (Intel Xeon).", "Our DFT code, r²SCAN single point with band energies (56 atoms, 24 k-points, bands at 4 k-points): 12 s on 16 vCPUs (AMD EPYC).", "Our DFT code, r²SCAN DFPT Γ-point phonons, permittivity and Born charges with their ground state (56 atoms, 12 k-points, further k-points of its own for the field's response): 3.5 min on 16 vCPUs (AMD EPYC).", "pydefect, finite-size charge corrections, 47 runs: 2 to 5 s each on 4 vCPUs, summing to 1.9 min.", "Its runs, timed or not, include those on the perfect crystal, and the semilocal search for the defect's structures."]}}